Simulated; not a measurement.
{"formula": "BiMg2O2(PO4)", "space_group": "Pnma", "property": "point defect", "of": {"defect": "interstitial H"}, "method": {"name": "r²SCAN supercell at one k-point, searched from several starting structures in PBEsol, corrected for its size, and set against HSE06's band edges", "program": "VASP 6.6.1, with our DFT code for the band edges and the permittivity, and pydefect 0.10.1 for the correction", "known_error": "Hydrogen's levels were 0.07 eV from measured ones on average in eight semiconductors, though in wide gaps it came out deep where a shallow state is also seen; formation energies were 0.5 eV off for Schottky and Frenkel pairs, nearly all in halides, and a like calculation of neutral oxygen vacancies was 0.8 eV off."}, "notes": ["Charges from +1 to −1 were calculated, in a supercell of 80 atoms whose images lie 9.4 Å apart. There, at one mean-value k-point, away from Γ, VASP relaxed eleven defect structures with PBEsol, and then, with r²SCAN, the best at each charge that the defect held. A relaxation stops, often at its first step in the second functional, once it is predicted to gain under 4 meV more in the first or 8 meV in the second, and that gain is counted. One that runs out of steps may have up to 50 meV left. The size correction (after Kumagai and Oba) uses a static permittivity of 7.6 to 16.2 by axis.", "Only its likeliest places were calculated, so a lower one may have been missed. Only the nearest neighbours are listed, so longer bonds may be left out. In such a compound of Bi, HSE06's gap may be too wide as well as too narrow, and the levels' depths err with it. The edges' error also passes into the formation energies of charged states, and of those with a shallow or localised carrier.", "The remaining notes are on the crystal's structure and ground state.", "With spin–orbit coupling a gap in r²SCAN is usually too narrow, so it needn't be nearer the real one than the gap without."], "caution": "Some of these results are doubtful; see the notes after them.", "values": {"host_band_gap_eV": 5.08, "stable_charges": [1, -1], "transition_levels": [{"charges": "+1/-1", "above_valence_band_eV": 3.63, "below_conduction_band_eV": 1.45}], "formation_energy_with_fermi_level_at_valence_band_top_eV": {"+1": -1.61, "-1": 5.66}, "formation_energy_with_fermi_level_in_mid_gap_eV": 0.93, "growth_for_these_energies": {"favours_the_defect": "most", "chemical_potentials_from_elements_at_0_K_eV": {"H": -0.71}, "in_equilibrium_with": ["H₂ gas at 1000 K and 1 bar"]}}, "structure": {"cell": {"a": 11.901, "b": 5.286, "c": 7.808}, "sites": [["Bi", "4c", 0.0971, 0.25, 0.0088], ["Mg", "4c", 0.4011, 0.25, 0.1906], ["Mg", "4c", 0.4058, 0.25, 0.7984], ["P", "4c", 0.1983, 0.25, 0.4823], ["O", "4c", 0.2551, 0.25, 0.3068], ["O", "4c", 0.284, 0.25, 0.6274], ["O", "8d", 0.0045, 0.5019, 0.8281], ["O", "8d", 0.1245, 0.0077, 0.4946]], "relaxed_in": "r²SCAN", "starting_structure": "a calculated one from the Materials Project"}, "ground_state": {"method": "r²SCAN", "program": "our DFT code", "energy_above_hull_meV_per_atom": 0, "magnetic_order": "none"}, "notes_on_the_results": {"notes": ["Aligned by the mean electrostatic potential, HSE06's valence-band top lies 0.57 eV below r²SCAN's, and its conduction-band bottom 0.22 eV above r²SCAN's, whose gap is 4.29 eV with the supercell's settings. These values leave out spin–orbit coupling, which narrows the ground state's gap by 0.45 eV. Unless it is said below, a deep level stays put while those edges move, so its depth changes by that edge's shift.", "The level (+1/−1) takes more than one electron at once (negative U), and there the charge 0 lies 0.71 eV higher with its electron self-trapped (and its self-interaction taken out).", "At a charge of +1, it has 2 O at 1.18 to 1.25 Å. At a charge of −1, it has 1 Bi at 1.98 Å, 1 Mg at 2.09 Å and 1 O at 2.32 Å.", "These further numbers aren't settled. The distortion that traps the electron costs 0.58 eV, so that its light would peak at 3.76 eV.", "With the Fermi level at the valence-band top, the formation energy is 2.73 eV at a charge of 0. By these runs that charge is never stable.", "H₂ is taken as no richer than at 1000 K and 1 bar, and all else is at 0 K. Steam and hydrogen's other gaseous compounds are counted only as solids at 0 K, so in a crystal that hydrogen reduces easily the true formation energy is higher. With the Fermi level less than 1.61 eV above the valence-band top its energy is below zero, so it would form until it had pushed the Fermi level back.", "The remaining notes are on the crystal's structure and ground state.", "The ground state's band edges weren't searched for again with spin–orbit coupling, so its gap with that may be too wide.", "Without spin–orbit coupling, a wide gap in r²SCAN of an oxide of Bi is typically within about 10% of the measured edge of absorption."]}, "run_times": {"this_property": ["Our DFT code, r²SCAN single point (40 atoms, 24 k-points): 18 s on 4 vCPUs (AMD EPYC).", "Our DFT code, HSE06 single point with band energies (40 atoms, 18 k-points, bands at 3 k-points): 3.0 min on 16 vCPUs (AMD EPYC).", "Our DFT code, r²SCAN single point with band energies (40 atoms, 54 k-points, bands at 4 k-points): 22 s on 16 vCPUs (Intel Xeon).", "Our DFT code, r²SCAN DFPT Γ-point phonons, permittivity and Born charges with their ground state (40 atoms, 24 k-points, further k-points of its own for the field's response): 3.3 min on 16 vCPUs (AMD EPYC).", "pydefect, finite-size charge corrections, 18 runs: 2 to 3 s each on 4 vCPUs, summing to 45 s.", "Its runs, timed or not, include those on the perfect crystal, and any on an element, but not those behind its hull of competing phases."]}}